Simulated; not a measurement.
{"formula": "Fr2PbF6", "space_group": "P-3m1", "property": "refractive index and optical absorption", "method": {"name": "r²SCAN with spin–orbit coupling, by independent particles, with the shift that would give HSE06's gap without the coupling, and without excitons, local fields or phonons", "program": "dft", "known_error": "In our tests it missed 15 measured gaps of compounds of Tl, Pb or Bi by 0.4 eV on average, mostly too low, and eight refractive indices were 4% too high."}, "notes": ["Each transition is smeared by 0.1 eV, which limits how well an onset is placed.", "The remaining notes are on the crystal's structure and ground state.", "Rough estimates, from structures that learned potentials relaxed, put some other structures of this formula higher, and DFT didn't calculate them.", "Nearly all the compounds of Fr from which the hull is built are copies of like elements' compounds, so a missing competing phase is likelier than usual.", "The gap of a halide in r²SCAN is typically 25 to 35% too narrow, by our tests.", "With spin–orbit coupling a gap in r²SCAN is usually too narrow, so it needn't be nearer the real one than the gap without."], "structure": {"cell": {"a": 6.55, "c": 5.093}, "sites": [["Fr", "2d", "1/3", "2/3", 0.2976], ["Pb", "1a", 0, 0, 0], ["F", "6i", 0.1539, 0.8461, 0.7774]], "relaxed_in": "r²SCAN", "starting_structure": "a guess, made by putting other elements into another crystal's structure, with its cell estimated from like compounds, by learned potentials and a fit to DFT's volumes"}, "values": {"refractive_index_at_long_wavelengths": 1.59, "electronic_permittivity": 2.52, "refractive_index_at_589_nm": 1.61, "refractive_index_at_589_nm_by_polarisation": {"across c": 1.61, "along c": 1.6}, "birefringence_at_long_wavelengths": 0.016, "birefringence_at_589_nm": 0.016, "abbe_number": 49, "onset_of_direct_absorption_at_1_per_μm_eV": 5.41, "onset_above_band_gap_eV": 0.1, "onset_of_direct_absorption_at_10_per_μm_eV": 5.76, "direct_absorption_at_589_nm_per_μm": 0, "efficiency_of_an_ideal_solar_cell_0.5_μm_thick_by_direct_absorption_percent": 0.0}, "ground_state": {"method": "r²SCAN", "program": "dft", "energy_above_hull_meV_per_atom": 0, "magnetic_order": "none"}, "notes_on_the_results": {"notes": ["Every transition is moved up by 1.20 eV, which without the coupling would make the least direct gap 5.61 eV, as in HSE06. The coupling narrows r²SCAN's least direct gap by 0.31 eV, to 4.11 eV, which the shift makes 5.31 eV. The band gap is taken as 5.31 eV too, since the change in r²SCAN's would leave the one in HSE06 at 5.32 eV, above that direct gap.", "The polarisations' onsets lie close together: their spread, from where one reaches 1 per μm to where all do, is 0.01 eV.", "Up to 12 eV, the mean ε₂, smoothed by 0.1 eV, has peaks of 1.5 at 6.3 eV, 1.6 at 8.7 eV and 1.9 at 10.6 eV.", "Without the coupling, by the same functional and shift, absorption would reach 1 per μm at 5.68 eV, which is 0.08 eV above its band gap of 5.60 eV; the spread between polarisations would be 0.09 eV; the index at 589 nm would be 1.60; the Abbe number would be 52.3; a film's efficiency would be 0.0%."]}, "run_times": {"this_property": ["r²SCAN single point (9 atoms, 60 k-points): 15 s on 4 vCPUs (Intel Xeon).", "HSE06 single point with band energies (9 atoms, 36 k-points, bands at 3 k-points): 11 s on 16 vCPUs (AMD EPYC).", "r²SCAN+SOC single point with band energies (9 atoms, 60 k-points, with a search for the band edges over many further k-points): 27 s on 16 vCPUs (AMD EPYC).", "r²SCAN+SOC single point with independent-particle optics (9 atoms, 150 k-points, 9,600-point k-mesh for the optics, 74 empty bands): 27 min on 32 vCPUs (Intel Xeon).", "r²SCAN single point with independent-particle optics (9 atoms, 150 k-points, 9,600-point k-mesh for the optics, 37 empty bands): 2.0 min on 16 vCPUs (AMD EPYC).", "r²SCAN single point with independent-particle optics (9 atoms, 150 k-points, 37 empty bands, k·p interpolation between the k-points): 8.4 min on 4 vCPUs (Intel Xeon).", "Together these used 16 vCPU-hours."]}}